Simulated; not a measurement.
{"formula": "V2B3", "space_group": "Cmcm", "property": "dilute substitutional solute", "of": {"solute": "Te"}, "method": {"name": "r²SCAN supercell, relaxed in a fixed cell and corrected for its strain", "program": "dft", "known_error": "In pure non-magnetic metals, plain r²SCAN missed 22 measured heats of solution by 0.13 eV on average and up to 0.5, 32 changes of volume by 0.6 Å³ and up to 3.8, with transition metals' the worst, and 18 bindings with a vacancy by 0.07 eV and up to 0.2, and all three heats at saturation were 0.3 to 0.7 eV too high; no compound was checked."}, "notes": ["One atom of Te took the place of one of V or B in a supercell of 100 atoms that repeats every 9.4 Å, and the atoms were relaxed in the fixed cell. Each of five unlike sites was calculated.", "An element's sites are numbered in the order in which the structure lists them."], "structure": {"cell": {"a": 3.022, "b": 18.337, "c": 2.97}, "sites": [["V", "4c", 0, 0.0706, 0.25], ["V", "4c", 0, 0.7949, 0.25], ["B", "4c", 0, 0.3823, 0.25], ["B", "4c", 0, 0.4764, 0.25], ["B", "4c", 0, 0.669, 0.25]], "relaxed_in": "r²SCAN", "starting_structure": "a measured one from the Crystallography Open Database"}, "values": {"replaces": "V", "site": ["V", "4c", 0, 0.7949, 0.25], "heat_of_solution_from_its_element_eV": 7.18, "chemical_potential_of_the_replaced_atom_for_that_heat_from_its_element_eV": -1.53, "heat_of_solution_at_saturation_eV": 7.22, "change_of_volume_Å3_per_solute_atom": 10.4}, "ground_state": {"method": "r²SCAN", "program": "dft", "energy_above_hull_meV_per_atom": 2, "magnetic_order": "none"}, "notes_on_the_results": {"notes": ["Its heat of solution on V2 is 7.18 eV, counted from trigonal Te (space group P3_121). That is for the growth of the host that favours the solute most, with a chemical potential, counted from the element at 0 K, of −1.53 eV for V, in equilibrium with solid VB₂ from the Materials Project and solid V₃B₄ from our own calculations. The heat would be 8.97 eV on B3, 9.25 eV on V1, 11.00 eV on B1 and 11.66 eV on B2, in the growth that favours each. At saturation the heat on V2 is 7.22 eV, with chemical potentials, counted from the elements at 0 K, of −0.05 eV for Te and −1.53 eV for V, in equilibrium with solid VB₂ from the Materials Project, solid V₃B₄ from our own calculations and solid VTe₂ (structure by analogy). That heat depends on how stable solid V₃B₄ and solid VTe₂ really are, for which only a predicted structure was used. The higher the heat at saturation, the less dissolves.", "With the Te on V2, relaxing moves the nearest atoms: 7 B by 0.08 to 0.23 Å outwards. The Te ends 0.29 Å off the site, and as nearest neighbours has 7 B at 2.24 to 2.50 Å and 4 V at 2.56 Å. By the cell's stress and the host's bulk modulus, each atom of Te would swell the crystal by 10.4 Å³, or 126% of a mean atom's volume. For the fixed cell's strain, 0.08 eV has been taken off its energy there. For a large misfit, larger cells changed the heats by up to 0.2 eV in our three tests, and may change them by more. This state has no moments, and no run started with one on the solute.", "On B3 the Te would change the volume by +19.4 Å³, and has 2 B at 2.11 Å and 5 V at 2.35 to 2.40 Å. On V1 it would change the volume by +12.7 Å³, and has 12 B at 2.30 to 2.57 Å and 2 V at 2.68 Å. On B1 it would change the volume by +21.1 Å³, and has 3 B at 2.06 to 2.13 Å and 3 V at 2.38 to 2.47 Å. On B2 it would change the volume by +21.7 Å³, and has 3 B at 2.05 Å.", "No site between the atoms was calculated. Each cell was relaxed again after the Te had been pushed 0.3 Å off its place, so that no symmetry could hold it. That gained no more than 0.02 eV. A lower form may still have been missed. Zero-point motion and the entropy of vibrations are left out."]}, "run_times": {"this_property": ["Choice of a supercell: 3 s on 16 vCPUs (AMD EPYC).", "r²SCAN single point, 13 runs: from 25 s (10 atoms, 1,800 k-points) to 6.2 min (100 atoms, 180 k-points) on 16 vCPUs (AMD EPYC), summing to 35 min.", "r²SCAN relaxation in a fixed cell, 15 runs (100 atoms, 18 k-points): from 50 s (4 steps) to 96 s (5 steps) on 16 vCPUs (AMD EPYC), summing to 17 min.", "Together these used 14 vCPU-hours.", "Its runs, timed or not, include those on the perfect crystal, but not any shared ones behind its elements' energies and its competing phases."]}}